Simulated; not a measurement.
{"formula": "CaMgPt2Si2", "space_group": "P-3m1", "property": "optical response and colour of a metal", "method": {"name": "r²SCAN", "program": "dft", "known_error": "In our tests on 21 metals, its reflectance near 633 nm missed the measured one by 4 percentage points in the median, but by 19 to 28 in copper, TiN and AuAl₂, and in an earlier test by 38 in VN."}, "notes": ["The spectrum is that of independent particles, without local fields or spin–orbit coupling. The free electrons' damping isn't calculated, but taken as 0.1 eV. The transitions between bands are smeared by 0.1 eV, and their lifetimes, which would smooth peaks and dips, are left out.", "The lowest plasmon is taken as the first energy at which ε₁ rises through zero with an ε₂ under 2, or under 5 if that zero is sharp. The strongest peak of energy loss can lie far higher. Over 8 eV ε₁ often grazes zero, so the plasmon can be many eV wide, and another zero could have counted. Its energy hasn't been tested against measurement."], "values": {"unscreened_plasma_energy_of_free_electrons_eV": 5.95, "least_unscreened_plasma_energy_over_polarisations_eV": 2.63, "polarisation_of_plasmon_and_onset": "across c", "lowest_plasmon_eV": 16.05, "interband_onset_eV": null, "reflectance_percent": {"450 nm": 39, "550 nm": 65, "633 nm": 67, "650 nm": 67}, "permittivity_at_633_nm": {"ε1": -4.6, "ε2": 8.6}, "dip_in_reflectance": {"wavelength_nm": 410, "reflectance_percent": 36}, "interband_ε2": {"0.5 eV": 18, "0.75 eV": 25, "1 eV": 15, "1.25 eV": 16, "1.5 eV": 14, "2 eV": 8.0, "3 eV": 8.6, "5 eV": 6.5}, "plasmonic_quality_−ε1/ε2_at_633_nm": 0.53, "colour_CIELAB": {"L*": 84, "a*": -3, "b*": 24, "C*": 24}, "sunlight_absorbed_by_an_opaque_piece_percent": 39, "daylight_through_a_10_nm_film_percent": 40, "width_of_hyperbolic_range_eV": 0.73, "absorption_of_a_small_sphere_in_water_um2_per_um3": {"400 to 700 nm": 26, "700 to 1350 nm": 3.9}, "mean_interband_ε2_from_800_to_2500_nm": 18}, "structure": {"cell": {"a": 4.205, "c": 7.078}, "sites": [["Ca", "1a", 0, 0, 0], ["Mg", "1b", 0, 0, 0.5], ["Pt", "2d", "1/3", "2/3", 0.3065], ["Si", "2d", "1/3", "2/3", 0.7008]], "relaxed_in": "r²SCAN", "starting_structure": "a calculated one from the Alexandria database"}, "ground_state": {"method": "r²SCAN", "program": "dft", "energy_above_hull_meV_per_atom": 26, "magnetic_order": "none"}, "notes_on_the_results": {"notes": ["A reflectance is a flat surface's at normal incidence, and the colour is that of its mirror reflection in daylight. They and ε are means over polarisations. The film is free-standing, and the sunlight is AM1.5G. The sphere is far smaller than the wavelength, and a value for a range is a mean over photon energy. The dip is the lowest clear local minimum from 390 to 750 nm, and its place is only rough.", "The crystal is so anisotropic that the film is calculated from the whole tensor of ε, and not from its mean. The film's value is the daylight that passes through flat grains which are much wider than the wavelength, averaged over all their orientations, for unpolarised light that falls face on. A single crystal 10 nm thick would pass 36 to 53%, depending on its orientation. A film whose grains are far smaller than its thickness would pass 37%, by Bruggeman's effective medium. We haven't tested either model of the grains against a measured film, and grains of a size between them can give a value outside both.", "The free electrons' plasma energy is 5.95 eV (7.0 across c and 2.6 along c). The plasmon is given for light polarised across c, where the crystal conducts best. That polarisation's ε₁ first rises through zero at 2.86 eV, but with an ε₂ of 5.4 that is too damped to count as a plasmon. The lowest zero that is sharp, or has little loss, is the plasmon at 16.05 eV.", "Up to 8 eV, the mean ε₂ of the transitions between bands has local peaks of 27 at 0.7 eV, 10 at 3.2 eV and 6.9 at 5.5 eV. For light polarised across c, the ε₂ of the transitions between bands is already over 1 at 0.3 eV, the lowest energy that is looked at, so no onset is given. A clear window, in which it stays under 1 just above the plasmon, is looked for only where the plasmon lies under 5 eV.", "At 633 nm, by axis, ε is −15 + 7.6i across c and 16 + 11i along c. Depending on the polarisation, it reflects 80% across c and 41% along c, a contrast of 39 points.", "Between 0.5 and 5 eV, a small sphere of it in water absorbs with its most prominent peak at 2.48 eV, where its cross-section for each volume is 50 μm² per μm³ and ε is −3.6 + 3.8i for the polarisation that absorbs most. The sphere's plasmon needs ε₁ near −3.5 and a small ε₂.", "From 1.39 eV to 2.12 eV the crystal is hyperbolic: ε₁ is negative for one polarisation and positive for another, and in both larger in size than ε₂. The loss matters least at 1.87 eV, where ε is −17 + 9.9i across c and 15 + 9.1i along c. Its lower end is set by the positive ε₁, and just beyond it ε is 8.7 + 8.9i along c. Its upper end is set by the positive ε₁, and just beyond it ε is 15 + 15i along c. The next widest such range is from 0.89 to 1.14 eV."]}, "run_times": {"this_property": ["r²SCAN single point with independent-particle optics (6 atoms, 600 k-points, 81 bands, k·p interpolation between the k-points): 46 s on 4 vCPUs (AMD EPYC)."]}}